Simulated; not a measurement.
{"material": "amorphous Al₀.₉La₀.₁O₁.₅ on monolayer MoTe₂", "family": "amorphous insulators on monolayer channels", "design": {"channel": "MoTe2", "host": "Al", "guest": "La", "share": 0.1, "nitrogen": 0}, "what": "band alignment of amorphous Al₀.₉La₀.₁O₁.₅ and monolayer MoTe₂, as the mean of 13 stacks", "method": "A stack is periodic, with one perfect trigonal prismatic sheet of 12 formula units between the two faces of a film of the insulator. The film was melted and quenched alone by the learned potential PET-MAD, with every mass set to 25 u, and four hydrogens on each face, which extra anions balance (two H₂O in an oxide). Restraints kept it within 21 Å, the anions apart, and each hydrogen on an anion near its face. That potential, with D3's dispersion, laid the sheet on the film and set the stack's height. Then r²SCAN+rVV10 relaxed its atoms for up to about eight steps at Γ, and r²SCAN at one other k-point lined up the sheet and the film's middle by the potentials at their atoms. The insulator's edges are medians over 6 cells of the glass alone, which PET-MAD quenched and r²SCAN relaxed. They are from PBE0 with 1/ε∞ of exact exchange, in one snapshot of PET-MAD's zero-point and 300 K vibrations. The sheet is cut from the 2H crystal, as r²SCAN+rVV10 relaxes that. Its edges are the free sheet's in HSE06, each moved as spin–orbit coupling moves r²SCAN's. The code is our DFT code, but for the crystal, the spin–orbit shifts and the glass's ε∞, which are VASP's. VASP is version 6.6.1, in our patched build r9 for the channel, and our patched build r10 for the permittivity. Stacks and cells of the glass are tested by their structures, with limits of our own, and those that fail are left out of the means. A stack fails if its film flew apart in the melt, if its film is polarised, if it holds a molecule of N₂, or if it partly crystallised. A cell of the glass fails for either of the last two reasons, and also counts as partly crystallised if neighbouring cations' bond-order vectors q₆ overlap by over 0.5 on average. One with a bond between two anions is also run in r²SCAN on 2×2×2 k-points, and fails unless it has a gap of at least 0.5 eV there. Any that fail several tests are counted under only one. The method's own check against measurements was made without these tests. A film counts as polarised if its ions' formal charges, such as −2 for O, add up to a dipole of over 15 e Å, or if its potential varies by over 1 eV with depth. That potential is r²SCAN's at the atoms, less the bulk glass's, averaged over each of six layers 3 Å deep, and without the part that the two surfaces share in the median of this design's films. PET-MAD gives forces in two ways, as the gradient of its energy and by a quicker direct prediction, which needn't agree with it. The glass alone was quenched with the gradient. The stacks, and the glasses in the method's own check against measurements, were quenched with the direct forces. The optical permittivity is from r²SCAN in VASP.", "check_against_measurements": {"summary": "This method failed its check, against 20 barriers for holes by photoemission on MoS₂ and WS₂ of one or more layers. A change of insulator was 1.31 eV off (root mean square), where 0.5 was allowed and predicting no change gives 1.28. The values were 1.0 eV off, and the worst, one each of TiO₂ and ZnO, 2.5 eV. Three changes of channel on silica were 0.95 eV off, against 0.57. Six conduction edges by internal photoemission were from 0.4 eV too low to 1.4 eV too high. These figures are from before hydrogen was tethered to the anions in the melt. The channel's gap, which the barrier for electrons subtracts, is unchecked, as are the density, the permittivity and the bonds.", "properties": {}}, "caveats": ["A stack has a gap if r²SCAN gives it over 0.3 eV at its one k-point. The others are averaged in, and the mean is unsound if they are the majority.", "By our own rule, a cell is partly crystallised if its cations' strongest Bragg peak is over half a perfect crystal's. Glassy ones have 0.15 to 0.4 of it, and some lie between.", "The hybrid's gaps of these glasses can miss those of real films by about 2 eV either way. Silica's is 9.9 eV against a measured 8.9 (Afanas'ev and Stesmans, 2000).", "The quick quench leaves defects in some films, such as molecules of water, or silicon with under four anions."], "caution": "Some of these results are doubtful; see the notes after them.", "percent_of_stacks_with_a_gap": 100.0, "channel_gap_ev": 1.373, "values": {"electron_barrier_ev": 1.8, "hole_barrier_ev": 3.897, "insulator_gap_ev": 7.07, "density_g_cm3": 3.393, "optical_permittivity": 2.827}, "standard_errors_of_sampling": {"electron_barrier_ev": 0.114, "hole_barrier_ev": 0.131, "insulator_gap_ev": 0.139, "density_g_cm3": 0.052, "optical_permittivity": 0.036}, "standard_deviation_between_stacks_ev": 0.323, "with_the_glass_edges_from": {"r2scan": {"electron_barrier_ev": 0.969, "hole_barrier_ev": 2.063}, "hse06": {"electron_barrier_ev": 1.22, "hole_barrier_ev": 2.895}, "dielectric_dependent_pbe0_at_rest": {"electron_barrier_ev": 1.912, "hole_barrier_ev": 3.97}}, "tests_of_the_structures": {"stacks": {"calculated": 16, "passed": 13, "polarised": 3}, "cells_of_the_glass": {"calculated": 6, "passed": 6}}, "estimate_for_four_sheets": {"how": "No such stack was calculated. Four free sheets' edges are placed by the potentials at their outermost sheet's atoms, in the monolayer's line-up. They are from a 6×6 k-mesh, which can widen the gap by about 0.1 eV.", "electron_barrier_ev": 1.82, "hole_barrier_ev": 3.89, "channel_gap_ev": 1.36}, "definitions": "The barrier for holes is the channel's valence edge less the insulator's, and that for electrons is the insulator's conduction edge less the channel's. By our own rule, the glass's valence edge passes over one filled level for every 20 anions, which in oxides usually puts it 0.2 to 0.7 eV under the highest, and with nitrogen can put it further. Its conduction edge passes over up to as many empty levels that are spread over fewer than ten atoms.", "notes_on_the_results": {"caveats": ["The barriers rest on the dipoles of the film's faces, which the potential and the assumed amount of hydrogen set, and the standard errors leave that out. The potential feels no long-range field, and nothing keeps a film unpolarised. So a stack's barriers are for the film's middle, between faces whose own can differ by up to 1 eV in the stacks that count. An insulator that is grown on a sheet may meet it quite differently, and its screening of the sheet's gap isn't included."]}, "run_times": ["r²SCAN and HSE06 on the channel in our DFT code, 2 runs (3 to 12 atoms): 17 to 235 s each on 16 vCPUs (AMD EPYC, Intel Xeon).", "melt and quench of the film with PET-MAD, 16 runs (177 atoms): 2,687 to 3,466 s each on 4 vCPUs (AMD EPYC).", "relaxation of the sheet on the film with PET-MAD and D3, 16 runs (213 atoms): 375 to 1,069 s each on 4 vCPUs (AMD EPYC, Intel Xeon).", "r²SCAN+rVV10 relaxation of the stack in our DFT code, 16 runs (213 atoms): 80 to 313 s each on 16 vCPUs (AMD EPYC, Intel Xeon).", "melt, quench and vibrations of the glass with PET-MAD, on its energy's gradient, 6 runs (120 atoms): 4,517 to 4,738 s each on 4 vCPUs (AMD EPYC).", "r²SCAN relaxation of the glass in our DFT code, 6 runs (120 atoms): 116 to 325 s each on 16 vCPUs (AMD EPYC, Intel Xeon).", "levels of the glass in our DFT code, once with HSE06 and twice with dielectric-dependent PBE0, 6 runs (120 atoms): 191 to 395 s each on 16 vCPUs (AMD EPYC, Intel Xeon)."]}